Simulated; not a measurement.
{"formula": "Sr2AlNbO6", "space_group": "Fm-3m", "property": "barrier to an ion's migration", "of": {"ion": "O", "charge": -2, "mechanism": "vacancy", "path": "the easiest"}, "method": {"name": "r²SCAN in a supercell, on paths from nudged elastic bands in the learned potential PET-MAD", "program": "The DFT code, with UPET 0.3.1 and ASE 3.30 for the paths", "known_error": "For doubly charged ions in crystals without moments we have compared only four barriers with measurements, which plain r²SCAN missed by 0.1 to 0.3 eV, three of them too low."}, "notes": ["The barrier is the least energy, above the lowest form of one isolated vacancy, at which the hops that were found join into an endless path. The energy to make the vacancy, its binding to other defects, and zero-point motion are left out.", "The supercell has 80 atoms and repeats every 11.0 Å, with the crystal's lattice held. The vacancy is made by removing O²⁻, against a uniform background charge, so no polaron goes with it.", "The potential's own figures and the size corrections come from structures that the learned potential PET-MAD relaxed and DFT didn't. The potential was trained on r²SCAN, and has no notion of charge.", "Each energy has its own size correction, for the strain between the defect and its periodic copies, which the potential finds in a cell of 320 atoms. By a sum over point charges, the charge's interaction with its copies makes the barrier too high by about 0.5 eV divided by the static permittivity, which wasn't calculated.", "The search follows a limited number of forms and hops, and can miss a lower path.", "Fixed settings of the search for hops, unless a run says otherwise: BFGS relaxes the defect's forms to 0.015 eV/Å or for 150 steps, whichever comes first. Each hop is first relaxed halfway along, in up to 5 of the roomiest ways past the atoms in between. Only hops that may bear on a barrier, and a few more, get a band, by one of those ways. Another way gets one only if its middle lies below that band's top, so a lower way can be missed. A band starts with 5 to 9 images between its ends, and has springs of 1 eV/Å² and the improved tangent. FIRE moves it to 0.3 eV/Å or for 25 steps, and then, with its top image climbing and looser limits for the others, to 0.04 eV/Å or for 80 steps. A band that passes a resting place is split there. A top image that hasn't settled is then moved on its own, by BFGS. A hop is given up if its ends relax to other places, if over 0.12 eV/Å is left on its top image, or if an atom jumps over 2.2 Å between images. In a larger cell BFGS relaxes each form and saddle to 0.01 eV/Å or for 110 steps, with a saddle kept from moving along its unstable mode, or along its band if none is found. It counts as lost there if its fastest atom's distance to one of its 4 nearest neighbours changes by over 0.3 Å. Any band still running 120 minutes into the search is stopped, and so is any relaxation at 180 minutes.", "Fixed settings of the denser bands in PET-MAD: up to 12 hops that still have no saddle, and may decide the easiest path or the barrier that was asked for, get such bands from two starts, and keep the lower. Those have 7 to 35 images between their ends, whatever number the run has set, and springs of 5 eV/Å². FIRE moves them whole for up to 250 steps, and only then do their top images climb, by BFGS. They are given up 220 minutes into the search, and in this potential the search's other two limits on time are 180 minutes longer than usual.", "Fixed settings of DFT's correction of a hop: it takes up to 10 quasi-Newton steps, which start from the potential's force constants and move no atom over 0.2 Å. They end once the next is predicted to change the energy by under 0.02 eV, or 0.06 after the last that is allowed, and that change is added. A saddle whose first forces reach 0.15 eV/Å (rms) is also tested by a step off it, if any step is left.", "The remaining notes are on the crystal's structure and ground state.", "In a wide-gap oxide of Ti, V, Nb, Ta, Mo or W, the gap in r²SCAN is typically 0 to 15% below the measured edge of absorption, by our tests."], "values": {"barrier_eV": 0.83, "path_crosses_the_crystal": "in all three directions", "hops_calculated_in_DFT": [{"between": "two O sites", "length_Å": 2.7, "direction": "along ⟨110⟩", "saddle_above_the_lowest_form_eV": 0.83}], "neighbours_of_the_moving_ion": {"at_the_limiting_saddle": "1 Al at 1.74 Å and 2 Sr at 2.37 Å", "nearest_other_atom_there": "O at 2.63 Å", "nearest_Al_there_had_they_not_moved": "1.59 Å", "nearest_Al_when_it_is_on_its_lattice_site": "1 at 1.91 Å"}, "size_correction_in_the_barrier_eV": -0.03, "by_the_learned_potential_alone": {"barrier_eV": 0.96, "energies_along_the_limiting_hop_without_size_correction_eV": [0.0, 0.21, 0.74, 1.0, 0.7, 0.16, 0.0], "limiting_hop_bows_by_Å": 0.2}}, "structure": {"cell": {"a": 7.788}, "sites": [["Sr", "8c", 0.25, 0.25, 0.25], ["Al", "4a", 0, 0, 0], ["Nb", "4b", 0.5, 0.5, 0.5], ["O", "24e", 0.2455, 0, 0]], "relaxed_in": "r²SCAN", "starting_structure": "a calculated one from the Materials Cloud three-dimensional crystals database, as copied in the data set Massive Atomic Diversity"}, "ground_state": {"method": "r²SCAN", "program": "dft", "energy_above_hull_meV_per_atom": 0, "magnetic_order": "none"}, "notes_on_the_results": {"notes": ["The path also needs 1 other kind of hop, with a lower saddle, which this calculation left to the potential.", "On the potential's vacancy and saddle, r²SCAN found forces of 0.20 eV/Å (rms). Relaxing them in r²SCAN moved atoms by up to 0.05 Å. That took 1 step for the vacancy and 1 step for the saddle.", "Of 5 candidate hops, the potential has a finished band for 2. The search dropped 1 of the 5 beforehand, for lying over about 8 eV halfway or for sliding to another resting place. With no correction for the cell's size, it has the limiting hop's top at 1.00 eV. The lowest hop that this calculation left to the potential is one of 2.80 Å along ⟨110⟩, with its top at 0.59 eV. Those with no finished band include one of 3.89 Å along ⟨100⟩, whose roughly relaxed middle lies at 3.30 eV.", "In the supercell the potential has 1.00 eV for the saddle that limits its own easiest path, and on the same structures, with no atom moved, a second potential, PET-OMat, has 0.94 eV."]}, "run_times": {"this_property": ["The learned potential PET-MAD, relaxations and nudged elastic bands for a vacancy's hops, then single points of the smaller cell in PET-OMat (79 atoms, at least 2 paths, minima and saddles relaxed again with 319 atoms): 3.2 min on 16 vCPUs (AMD EPYC).", "The learned potential PET-MAD, finite-difference Hessian to precondition DFT's steps, 2 runs (79 atoms): 74 to 90 s each on 4 vCPUs (Intel Xeon).", "r²SCAN single point, 5 runs (79 atoms, 1 k-point, charged cell): 19 to 26 s each on 4 vCPUs (AMD EPYC), summing to 1.9 min.", "Together these used 70 vCPU-minutes."]}}